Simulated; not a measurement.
{"formula": "BaPaO3", "space_group": "Pm-3m", "property": "electric field gradients and quadrupole couplings", "method": {"name": "r²SCAN", "program": "dft", "known_error": "In our tests on 74 crystals, none a known magnet or with a U, 83 quadrupole couplings lay typically 10% from the measured ones, but small ones can be far off, and in four salts with nearly degenerate d orbitals Fe's Mössbauer splittings were mostly 1.6 to 3 times too large."}, "notes": ["The gradients are for atoms at rest. Vzz is the tensor's principal value of largest size. A coupling is the size of eQVzz/h, for the isotope's tabulated quadrupole moment Q (Stone, IAEA, INDC(NDS)-0833, 2021).", "Spin–orbit coupling is left out, which can move the gradients at and beside Pa. In our tests it moved some heavy elements' by next to nothing, and Bi's in Bi₂Se₃ by over half.", "The gradients are those of the magnetic state, whose order, uneven filling of the orbitals or slight distortion can give a site a gradient or an asymmetry that the structure's symmetry forbids. Where it makes a site's atoms differ, the largest is given. An NQR line leaves out the hyperfine field of that order, which would split it.", "The remaining notes are on the crystal's structure and ground state.", "A real form can lie above another if it is made at high pressure or temperature. DFT can also misrank two forms, as r²SCAN puts rutile above anatase, and hcp Co above bcc.", "Few compounds of Pa have been made, so a missing competing phase is likelier than usual.", "A partly filled 5f shell has several states in r²SCAN, and a calculation can end in one that is up to 0.1 eV per atom above the lowest, with another gap and another ranking of the magnetic orders.", "r²SCAN puts the filled 5f levels of protactinium too high and the empty ones too low, so the real gap may be much wider than r²SCAN's, as it was by 1.5 to 2 eV in our tests of three dioxides.", "The ground state's two gaps alone don't show whether spin–orbit coupling has inverted the bands.", "With spin–orbit coupling a gap in r²SCAN is usually too narrow, unless the bands are inverted, so it needn't be nearer the real one than the gap without.", "r²SCAN can choose the wrong magnetic order, or give one to a crystal that really has none."], "caution": "The crystal's structure or ground state is in some doubt; see the notes after the results.", "values": {"sites": {"Ba": {"Vzz_1e21_V_per_m2": 0.0}, "Pa": {"Vzz_1e21_V_per_m2": 0.0}, "O": {"Vzz_1e21_V_per_m2": -3.6, "asymmetry": 0.0, "Vzz_axis": "along ⟨100⟩ (towards a neighbouring Pa)", "isotope": "17O", "quadrupole_coupling_size_MHz": 2.23, "highest_NQR_line_MHz": 0.669}}}, "structure": {"cell": {"a": 4.49}, "sites": [["Ba", "1a", 0, 0, 0], ["Pa", "1b", 0.5, 0.5, 0.5], ["O", "3c", 0, 0.5, 0.5]], "relaxed_in": "r²SCAN", "starting_structure": "a calculated one from the Materials Project"}, "ground_state": {"method": "r²SCAN", "program": "dft", "energy_above_hull_meV_per_atom": 57, "magnetic_order": "antiferromagnetic"}, "notes_on_the_results": {"notes": ["Among the atoms of O, Vzz lies along 3 different directions.", "By Löwdin's projections, O's p orbital along the axis of Vzz holds 1.62 electrons, and the two across it 1.63 each on average. These counts move charge from anions to cations, so they compare only between sites with like neighbours, and to about 0.03 electron. In our tests an imbalance of under 0.2 electron followed the gradient poorly.", "The remaining notes are on the crystal's structure and ground state.", "The crystal lies 57 meV per atom above another structure of this formula, one built by analogy with a form of BaUO₃, in space group Pnma.", "The ground state's moments on protactinium are the spins alone, without the orbital moments that spin–orbit coupling brings. The real moments on protactinium, and their order, may be quite different, or they may vanish."]}, "run_times": {"this_property": ["r²SCAN single point with electric field gradients (10 atoms, 6×6×6 k-mesh, spin-polarised): 15 s on 4 vCPUs (AMD EPYC).", "r²SCAN single point (10 atoms, 6×6×6 k-mesh, spin-polarised): 13 s on 4 vCPUs (AMD EPYC).", "Together these used 1.9 vCPU-minutes."]}}